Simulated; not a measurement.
{"material": "amorphous MgAl₂O₄", "defect": "Te in place of Al", "method": "These results are calculated by density functional theory, in the hybrid HSE06 unless a key names another functional. The film is modelled by 6 periodic cells, with no surface, which were chosen from 8 for a low energy and a wide gap. First the learned potential PET-MAD-S 1.6 quenched them from the melt at about 60 K/ps, with springs to keep hot anions from pairing. r²SCAN then aged each by keeping whichever of over 100 local disturbances lowered it, and r²SCAN+rVV10 relaxed it to zero stress. Plain r²SCAN then relaxed its atoms once more. Each site is a random Al atom of a cell. The film only relaxes about the defect, and isn't melted or annealed with it, so an impurity that was there during growth may be bonded otherwise. Our plane-wave PAW DFT code relaxed each charge at fixed volume and spin, first in r²SCAN (500 eV) from distorted starts and from the neighbouring charges' structures, and then in HSE06 (450 eV) from the best of those, at the k-point (¼, ¼, ¼), with Γ too for the band edges. Spin–orbit coupling and zero-point motion are left out. Charged cells have Kumagai and Oba's correction, and vertical levels that of Gake et al., both in our own code, with the film's dielectric constants from perturbation theory in r²SCAN, at Γ in one to three of its cells.", "known_error": "In our tests, mostly on vacancies, H and main-group guests in oxides and nitrides, a site's thermodynamic level in HSE06 moved by 0.05 eV in VASP at the same structures (root mean square), by 0.2 in a cell four times as large, and by 0.2 with 60% more starts, which moved a mean of six sites by 0.1. Most hardly moved, and a few by 1 eV or more. Those starts moved HSE06's vertical levels by 0.4 eV, and formation energies in both HSE06 and r²SCAN by 0.2, apart from two sites in Si₃N₄. Where we compared them, HSE06's gaps of such cells lay from about 1.5 eV under measured ones (SiO₂ and AlN) to about 1 over (Nb₂O₅), so whether a level near an edge is in a real film's gap isn't settled.", "check_against_measurements": "In HSE06, eleven vertical levels in amorphous oxides were 0.9 eV from measured absorption, photoemission and detrapping energies (root mean square), which misses our bar of 0.6, though an absorption also has the attraction that these leave out. The error in a change was 1.2 eV, against 2.1 for predicting none. HSE06's thermodynamic levels in two silicate glasses failed against redox potentials in melts: under 80% of pairs were in order, and changes were worse than predicting none. A melt compensates each charge and these cells don't, and the errors follow the defect's charge, by about 1 eV for each unit.", "definitions": "A level is the Fermi level at which two relaxed charges are equal in energy, whatever barrier lies between them. A vertical level keeps the atoms of its first charge, and has no attraction between electron and hole. Each method's edges are its own highest filled and lowest empty levels of the same cell with nothing added. They can be tail states, and they and the film's own traps can lie on the miscoordinated atoms that a fast quench leaves. U is the level at which a charge gains an electron less that at which it loses one. It is given only at sites where every carrier is on or beside the defect, and the spin on the Te changes in both steps with no bond between anions made or broken, so its mean needn't be the difference of the mean levels. A carrier counts as spread if under about half of it lies in a sphere of 15 atoms' volume. So small a cell can't hold a shallow, hydrogen-like state. A state with no unpaired electron is spin-restricted. Each method has its own state of each charge, which is the lowest that it found, except that one with a spread carrier has to be 0.7 eV lower to count, and one with a carrier trapped elsewhere 0.5 eV. Charges that weren't tried can be lower, as the film itself can trap further carriers. A bond is any contact within 0.45 Å of the covalent radii's sum that no third atom bridges at over 80°. Formation energies have the Fermi level at the method's own valence edge, and exchange atoms with trigonal Te and fcc Al. They leave out what the glass itself gained, where undoing the defect shows a gain. If the Te held all the change, its formal valence would be the charge plus 3.", "charges_tried": ["+3", "+2", "+1", "0"], "sites": 6, "levels": [{"charges": "+3/+2", "above_valence_edge_in_hse06_ev": {"mean": 1.43, "standard_deviation": 0.63, "sites": 6}, "below_conduction_edge_in_hse06_ev": {"mean": 3.75, "standard_deviation": 0.66, "sites": 6}, "above_valence_edge_by_site_in_hse06_ev": [1.44, 1.85, 0.59, 1.72, 0.78, 2.19], "above_valence_edge_in_r2scan_ev": {"mean": 0.44, "standard_deviation": 0.64, "sites": 6}}, {"charges": "+2/+1", "above_valence_edge_in_hse06_ev": {"mean": 0.84, "standard_deviation": 0.24, "sites": 6}, "below_conduction_edge_in_hse06_ev": {"mean": 4.33, "standard_deviation": 0.24, "sites": 6}, "above_valence_edge_by_site_in_hse06_ev": [0.97, 1.07, 0.56, 0.64, 0.69, 1.13], "above_valence_edge_in_r2scan_ev": {"mean": 0.08, "standard_deviation": 0.26, "sites": 6}}, {"charges": "+1/0", "above_valence_edge_in_hse06_ev": {"mean": 3.89, "standard_deviation": 0.29, "sites": 6}, "below_conduction_edge_in_hse06_ev": {"mean": 1.29, "standard_deviation": 0.35, "sites": 6}, "above_valence_edge_by_site_in_hse06_ev": [3.95, 3.75, 3.88, 3.47, 3.92, 4.35], "above_valence_edge_in_r2scan_ev": {"mean": 2.96, "standard_deviation": 0.26, "sites": 6}}, {"charges": "+3/+1", "above_valence_edge_in_hse06_ev": {"mean": 1.14, "standard_deviation": 0.41, "sites": 6}, "below_conduction_edge_in_hse06_ev": {"mean": 4.04, "standard_deviation": 0.44, "sites": 6}, "above_valence_edge_by_site_in_hse06_ev": [1.2, 1.46, 0.58, 1.18, 0.73, 1.66], "above_valence_edge_in_r2scan_ev": {"mean": 0.26, "standard_deviation": 0.43, "sites": 6}}], "vertical_levels": [{"from_charge": "+3", "to_charge": "+2", "above_valence_edge_in_hse06_ev": {"mean": 3.61, "standard_deviation": 0.46, "sites": 6}, "below_conduction_edge_in_hse06_ev": {"mean": 1.57, "standard_deviation": 0.47, "sites": 6}, "above_valence_edge_by_site_in_hse06_ev": [3.6, 4.09, 3.39, 3.57, 2.88, 4.11]}, {"from_charge": "+2", "to_charge": "+3", "above_valence_edge_in_hse06_ev": {"mean": -0.58, "standard_deviation": 0.56, "sites": 6}, "below_conduction_edge_in_hse06_ev": {"mean": 5.76, "standard_deviation": 0.61, "sites": 6}, "above_valence_edge_by_site_in_hse06_ev": [-0.56, -0.53, -1.31, -0.2, -1.1, 0.19], "notes_on_hse06": ["At 5 of the 6 sites it lies within the valence band."]}, {"from_charge": "+2", "to_charge": "+1", "above_valence_edge_in_hse06_ev": {"mean": 2.7, "standard_deviation": 0.53, "sites": 6}, "below_conduction_edge_in_hse06_ev": {"mean": 2.48, "standard_deviation": 0.6, "sites": 6}, "above_valence_edge_by_site_in_hse06_ev": [2.6, 2.69, 2.0, 3.23, 2.29, 3.37]}, {"from_charge": "+1", "to_charge": "+2", "above_valence_edge_in_hse06_ev": {"mean": -0.43, "standard_deviation": 0.16, "sites": 4}, "below_conduction_edge_in_hse06_ev": {"mean": 5.64, "standard_deviation": 0.25, "sites": 4}, "above_valence_edge_by_site_in_hse06_ev": [-0.35, -0.45, -0.64, null, null, -0.27], "notes_on_hse06": ["At 4 of the 6 sites it lies within the valence band.", "At 2 of the 6 sites there is no value, as a carrier lay away from the defect, the orbital nearest the gap wasn't the defect's, the changed state wasn't found on it, or a calculation failed. The mean leaves such sites out."]}, {"from_charge": "+1", "to_charge": "0", "above_valence_edge_in_hse06_ev": {"mean": 5.6, "standard_deviation": 0.23, "sites": 4}, "below_conduction_edge_in_hse06_ev": {"mean": -0.43, "standard_deviation": 0.13, "sites": 4}, "above_valence_edge_by_site_in_hse06_ev": [5.88, null, 5.64, 5.32, 5.55, null], "notes_on_hse06": ["At 4 of the 6 sites it lies within the conduction band.", "At 2 of the 6 sites there is no value, as a carrier lay away from the defect, the orbital nearest the gap wasn't the defect's, the changed state wasn't found on it, or a calculation failed. The mean leaves such sites out."]}, {"from_charge": "0", "to_charge": "+1", "above_valence_edge_in_hse06_ev": {"mean": 1.56, "standard_deviation": 0.38, "sites": 6}, "below_conduction_edge_in_hse06_ev": {"mean": 3.61, "standard_deviation": 0.36, "sites": 6}, "above_valence_edge_by_site_in_hse06_ev": [2.12, 1.48, 1.76, 1.34, 1.0, 1.69]}], "u_by_charge_in_hse06_ev": {"+2": {"mean": -0.58, "standard_deviation": 0.47, "sites": 6}, "+1": {"mean": 3.04, "standard_deviation": 0.26, "sites": 6}}, "states_in_hse06": [{"charge": "+3", "sites_where_it_is_the_lowest_of_the_charges_tried_somewhere_in_the_gap": 6, "sites_by_unpaired_electrons": {"0": 6}, "bonds_of_the_added_Te": {"O": {"mean_number": 5.7, "mean_length_angstrom": 1.91}}, "formation_energy_in_r2scan_ev": {"mean": 4.63, "standard_deviation": 0.76, "sites": 6}}, {"charge": "+2", "sites_by_where_its_carriers_lie": {"on or beside the defect": 6}, "sites_where_it_is_the_lowest_of_the_charges_tried_somewhere_in_the_gap": 0, "sites_by_unpaired_electrons": {"1": 6}, "sites_by_element_with_most_spin": {"Te": 6}, "spin_on_the_added_Te_where_the_state_has_unpaired_electrons": {"mean": 0.29, "standard_deviation": 0.02, "sites": 6}, "bonds_of_the_added_Te": {"O": {"mean_number": 5.2, "mean_length_angstrom": 1.99}}, "formation_energy_in_r2scan_ev": {"mean": 5.07, "standard_deviation": 0.37, "sites": 6}}, {"charge": "+1", "sites_by_where_its_carriers_lie": {"on or beside the defect": 6}, "sites_where_it_is_the_lowest_of_the_charges_tried_somewhere_in_the_gap": 6, "sites_by_unpaired_electrons": {"0": 6}, "bonds_of_the_added_Te": {"O": {"mean_number": 4.8, "mean_length_angstrom": 2.06}, "Mg": {"mean_number": 0.2, "mean_length_angstrom": 2.98}}, "formation_energy_in_r2scan_ev": {"mean": 5.15, "standard_deviation": 0.34, "sites": 6}}, {"charge": "0", "sites_by_where_its_carriers_lie": {"on or beside the defect": 6}, "sites_where_it_is_the_lowest_of_the_charges_tried_somewhere_in_the_gap": 6, "sites_by_unpaired_electrons": {"1": 6}, "sites_by_element_with_most_spin": {"Te": 6}, "spin_on_the_added_Te_where_the_state_has_unpaired_electrons": {"mean": 0.48, "standard_deviation": 0.08, "sites": 6}, "bonds_of_the_added_Te": {"O": {"mean_number": 4.0, "mean_length_angstrom": 2.11}, "Al": {"mean_number": 0.3, "mean_length_angstrom": 2.85}, "Mg": {"mean_number": 0.2, "mean_length_angstrom": 2.91}}, "formation_energy_in_r2scan_ev": {"mean": 8.11, "standard_deviation": 0.36, "sites": 6}}], "film": {"cells": 6, "atoms_in_a_cell": {"Al": 30, "Mg": 15, "O": 60}, "atoms_of_all_its_cells_by_number_of_bonds_in_r2scan": {"Al": {"4": 115, "5": 57, "6": 8}, "Mg": {"4": 20, "5": 57, "6": 13}, "O": {"2": 4, "3": 202, "4": 148, "5": 6}}, "density_in_r2scan_rvv10_g_per_cm3": 3.08, "static_dielectric_constant_in_r2scan": 8.49, "electronic_dielectric_constant_in_r2scan": 2.8, "gap_in_hse06_ev": 5.17, "gap_in_r2scan_ev": 4.1, "cells_found_to_trap_one_hole_stably_with_nothing_added_in_hse06": "6 of 6", "level_of_that_hole_above_valence_edge_in_hse06_ev": {"mean": 0.69, "standard_deviation": 0.19, "sites": 6}, "cells_found_to_trap_one_electron_stably_with_nothing_added_in_hse06": "1 of 6"}, "run_times": ["a batch of r²SCAN relaxations in our DFT code, 132 runs (105 atoms): 10 to 957 s each on 16 vCPUs (AMD EPYC, Intel Xeon).", "a batch of r²SCAN single points in our DFT code, 6 runs (105 atoms): 8 to 11 s each on 16 vCPUs (AMD EPYC).", "a batch of HSE06 relaxations in our DFT code, 39 runs (105 atoms): 50 to 383 s each on 16 vCPUs (AMD EPYC).", "a batch of HSE06 single points in our DFT code, 12 runs (105 atoms): 19 to 664 s each on 16 vCPUs (AMD EPYC)."]}